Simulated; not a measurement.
{"formula": "YCuSe2", "space_group": "P2/m", "property": "point defect", "of": {"defect": "Br on Se's site", "site": ["Se", "2m", 0.2532, 0, 0.6718]}, "method": {"name": "HSE06 supercell at one k-point, with the atoms held where r²SCAN left them after a search in PBEsol, and corrected for its size", "program": "VASP 6.6.1, with our DFT code for the band gap and the permittivities, and pydefect 0.10.1 for the correction"}, "notes": ["Charges from +1 to −1 were calculated, in a supercell of 48 atoms whose images lie 9.5 Å apart. There, at one mean-value k-point, away from Γ, VASP relaxed eleven defect structures with PBEsol, and then, with r²SCAN, the best at each charge that the defect held. A relaxation stops, often at its first step in the second functional, once it is predicted to gain under 4 meV more in the first or 8 meV in the second, and that gain is counted. One that runs out of steps may have up to 50 meV left. The size correction (after Kumagai and Oba) uses a static permittivity of 11.6 to 17.1 by axis. Of two sites it is on the one that is lowest at a charge of +1, by 0.03 eV in PBEsol. Its other charges were started only there, and on another site its levels may differ.", "Only the nearest neighbours are listed, so longer bonds may be left out.", "A shallow level's depth isn't the hybrid's own, since the model takes its mass and permittivity from the study in r²SCAN.", "The remaining notes are on the crystal's structure and ground state.", "r²SCAN puts Cu's and Ag's filled d levels too high, so such a compound's gap is typically 0.6 to 1.1 eV too narrow, and can close."], "caution": "Some of these results are doubtful; see the notes after them.", "structure": {"cell": {"a": 6.448, "b": 4.07, "c": 7.048, "beta": 91.22}, "sites": [["Y", "1a", 0, 0, 0], ["Y", "1f", 0, 0.5, 0.5], ["Cu", "2m", 0.3663, 0, 0.3397], ["Se", "2m", 0.2532, 0, 0.6718], ["Se", "2n", 0.2557, 0.5, 0.1711]], "relaxed_in": "r²SCAN", "starting_structure": "a calculated one from the Alexandria database"}, "values": {"host_band_gap_eV": 1.61, "stable_charges": [1, 0], "further_charges_may_be_stable": true, "transition_levels": [{"charges": "+1/0", "above_valence_band_eV": 1.58, "below_conduction_band_eV": 0.02, "kind": "shallow donor"}]}, "ground_state": {"method": "r²SCAN", "program": "our DFT code", "energy_above_hull_meV_per_atom": 7, "magnetic_order": "none"}, "notes_on_the_results": {"notes": ["VASP then ran HSE06 on two of the defect's structures and on the perfect cell, with the atoms held. Those are the states that were stable in r²SCAN or might become so, and the hybrid hasn't tested any other charge. The valence-band top is the perfect cell's highest level, moved by r²SCAN's step from its k-point to the true top, and the gap of 1.6 eV is HSE06's by our DFT code.", "As the Fermi level rises through the gap, the defect's charge goes from +1 to 0. (+1/0) is shallow: no deeper state of its electron was found, and a hydrogen-like model with a calculated band mass of 0.39 free-electron masses binds it by roughly 0.024 eV. No negative state was found to be stable in the gap.", "Counting from the valence-band top, the study from r²SCAN's energies, in the same gap, has (+1/0) shallow, about 0.024 eV from the conduction-band bottom by a hydrogen-like model.", "At a charge of +1, it has 2 Cu at 2.76 to 3.31 Å and 3 Y at 2.94 to 2.97 Å, where Se had 2 Cu at 2.46 Å and 3 Y at 2.86 Å, and one Cu atom has moved 0.8 Å away from the defect's site.", "In HSE06 some of the charge is in a band at a charge of 0, so that state is left out.", "At a charge of −1 the extra electrons spread widely from each of the search's usual starting structures that settled in PBEsol, whose conduction band lies too low. So four distorted starting structures were relaxed again at a k-point where that band lies 0.40 eV higher. The lowest structure that kept those electrons localised gave no such state back at the usual k-point, with its atoms held. A DX centre isn't ruled out.", "These further numbers aren't settled. A state at a charge of 0 isn't counted, since some of the charge is in a band. If it is counted, then by HSE06's own states, at +1 and 0, (+1/0) lies 0.17 eV inside the conduction band. The energy of so spread an electron depends on the cell. At its one k-point, the perfect crystal's lowest empty level lies 0.48 eV above the conduction-band bottom, and the electron gains up to 0.12 eV by exchange with itself.", "Another form of this crystal is 4 meV per atom lower, so this one may be unstable to a distortion that this supercell can't hold."], "on_the_method": {"known_error": "Twenty donors' levels were 0.13 eV from measured ones on average, but the eight deeper than 0.1 eV were 0.3 off and the worst 1.2."}}, "run_times": {"this_property": ["Our DFT code, r²SCAN single point (8 atoms, 48 k-points): 9 s on 4 vCPUs (Intel Xeon).", "Our DFT code, HSE06 single point with band energies (8 atoms, 105 k-points, bands at 3 k-points): 3.4 min on 16 vCPUs (Intel Xeon).", "Our DFT code, r²SCAN single point with band energies (8 atoms, 96 k-points, bands at 4 k-points): 24 s on 4 vCPUs (Intel Xeon).", "Our DFT code, r²SCAN DFPT Γ-point phonons, permittivity and Born charges with their ground state (8 atoms, 128 k-points, 432-point k-mesh for the density and further k-points of its own for the field's response): 4.1 min on 16 vCPUs (Intel Xeon).", "pydefect, finite-size charge corrections, 12 runs: 2 to 3 s each on 4 vCPUs (AMD EPYC), summing to 33 s.", "Its runs, timed or not, include those on the perfect crystal, and the semilocal search for the defect's structures."]}}